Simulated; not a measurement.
{"formula": "Y2Cu2O2SeS", "space_group": "P4mm", "property": "second-order optical susceptibility", "method": {"name": "r²SCAN perturbation theory to third order, for the electrons at low frequency with the ions held", "program": "The DFT code, with our own scripts for the figures over directions", "known_error": "In our tests on 17 crystals with gaps over 1.5 eV in r²SCAN, a main entry was typically 15% from the one measured with infrared light and at worst 3 times it, in NaNO₂, and small entries were far rougher."}, "notes": ["The response has local fields but no excitons, and keeps r²SCAN's own gap, which is about 1.9 eV on its k-mesh, though a mesh can miss the band edges.", "d is half of χ⁽²⁾, in Voigt's notation with x, y and z along a, b and c. Symmetry, and Kleinman's at low frequency, gives the entries that aren't listed, and all change sign in the inverted crystal.", "A powder's d is Kurtz and Perry's root mean square over orientations, which ignores phase matching. The largest d is a size, without its sign.", "Miller's ratio is the powder's d over the cube of the mean linear susceptibility.", "Copper's filled 3d levels lie too high in r²SCAN, which often makes the gap far too narrow, so the electrons' response may be several times too large.", "The remaining notes are on the crystal's structure and ground state.", "r²SCAN puts Cu's and Ag's filled d levels too high, so such a compound's gap is typically 0.6 to 1.1 eV too narrow, and can close."], "values": {"powder_d_pm_per_V": 0.95, "largest_d_with_pump_and_harmonic_polarised_alike_pm_per_V": 1.22, "light_polarised_for_that_d": "at θ = 24° from z, at any φ", "d_pm_per_V": {"d33": -1.19, "d31": -0.68}, "refractive_indices_for_light_polarised": {"across c": 2.665, "along c": 2.448}, "miller_ratio_pm_per_V": 0.005}, "structure": {"cell": {"a": 3.842, "c": 8.544}, "sites": [["Y", "1a", 0, 0, 0], ["Y", "1b", 0.5, 0.5, 0.2635], ["Cu", "2c", 0.5, 0, 0.6544], ["O", "2c", 0.5, 0, 0.1316], ["Se", "1a", 0, 0, 0.46], ["S", "1b", 0.5, 0.5, 0.8146]], "relaxed_in": "r²SCAN", "starting_structure": "a calculated one from the Open Quantum Materials Database"}, "ground_state": {"method": "r²SCAN", "program": "dft", "energy_above_hull_meV_per_atom": 42, "magnetic_order": "none"}, "run_times": {"this_property": ["r²SCAN DFPT Raman tensors and χ⁽²⁾ with their ground state (8 atoms, 108 k-points, 324-point k-mesh for the density and further k-points of its own for the field's response): 2.7 min on 16 vCPUs (AMD EPYC)."]}}